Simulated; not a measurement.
{"formula": "MnP4", "space_group": "Cc", "property": "electronic permittivity and Born charges", "method": {"name": "HSE06 perturbation theory, with the ions held, on the structure from r²SCAN", "program": "dft", "known_error": "In our tests of HSE06 on 19 crystals without moments, the electronic permittivity was typically 2% from the measured one, and at worst 35% too low."}, "notes": ["The structure's stability wasn't tested in HSE06."], "caution": "Some of these results are doubtful; see the notes after them.", "structure": {"cell": {"a": 5.096, "b": 10.503, "c": 10.86, "beta": 93.82}, "sites": [["Mn", "4a", 0, 0.1001, 0], ["Mn", "4a", 0.2185, 0.2279, 0.2218], ["P", "4a", 0.0187, 0.1156, 0.7875], ["P", "4a", 0.0303, 0.4182, 0.7624], ["P", "4a", 0.1873, 0.4498, 0.9573], ["P", "4a", 0.1952, 0.2467, 0.4405], ["P", "4a", 0.2886, 0.0555, 0.5216], ["P", "4a", 0.3034, 0.2534, 0.0211], ["P", "4a", 0.4135, 0.1199, 0.7113], ["P", "4a", 0.425, 0.4276, 0.6967]], "relaxed_in": "r²SCAN", "starting_structure": "a calculated one from the Materials Project"}, "values": {"electronic_permittivity": null, "refractive_index": null, "principal_refractive_indices": null, "birefringence": null, "reflectance_below_the_gap": null, "electronic_polarisability_Å3_per_formula_unit": null, "electronic_permittivity_tensor": null, "born_charges_e": null}, "ground_state": {"method": "r²SCAN", "program": "dft", "energy_above_hull_meV_per_atom": 0, "magnetic_order": "none"}, "notes_on_the_results": {"notes": ["The numbers that follow are only as calculated, and are too unsure to count as results. The response to a field didn't converge with the k-points of our usual mesh, and no finer one was run.", "Electronic permittivity ε∞, with the ions held: 13.69 along b, and from 13.72 to 14.66 in the plane of a and c, with a mean of 14.03. Well below the gap and above the vibrations, the mean gives a refractive index of 3.745, and the birefringence is 0.128.", "Born charges in e, as means over directions, with their range over an element's sites: Mn −5.35 to −5.29, P +0.98 to +1.77.", "Where the gap without exact exchange is narrow or closed, as it is here, HSE06's electronic permittivity can be far off.", "The remaining notes are on the crystal's structure and ground state.", "At its size, the gap in r²SCAN is typically 20 to 40% too narrow, by our tests, and can be under half the real one."]}, "run_times": {"this_property": ["HSE06 single point (20 atoms, 30 k-points): 95 s on 16 vCPUs (Intel Xeon).", "HSE06 DFPT permittivity and Born charges with their ground state (20 atoms, 30 k-points): 41 min on 16 vCPUs (AMD EPYC).", "Together these used 11 vCPU-hours."]}}